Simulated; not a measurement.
{"formula": "Fe2TiSi", "space_group": "Fm-3m", "property": "orbital make-up of the electronic states", "method": {"name": "r²SCAN, with Löwdin's projections of the states", "program": "our DFT code", "known_error": "In our tests on 61 crystals, our DFT code and VASP agreed within 0.05 eV on a centre and 1 point on a share nine times in ten, but another choice of orbitals often changes a share by 10 to 60% of itself, and typically moves a centre by 0.1 eV, or by 0.3 for an early metal's d and 0.7 for a metal's p."}, "notes": ["Our DFT code projects the states on free atoms' orbitals, made orthogonal by Löwdin's method, and our own script averages over energy, so counts and shares are approximate.", "A shell's centre is the mean energy of the middle 80% of its filled states, over all its element's atoms, and its marks are the means around their 10% and 90% points. Its count includes its share of the bonds, so a formally empty shell has one too.", "Energies are from the valence-band top, and states are counted down to −12 eV, or −17 for Ti 3d and Si 3p. A shell may have gaps between its marks, so its centre is a mean and needn't be a level. Weight in a distant band can pull a mark far out, and the centre too.", "The shares of the highest filled and the lowest empty state are means over any states that are degenerate with them. Those within 0.3 eV can differ, since a flatter band nearby can outweigh that state.", "The rest of the states lies in shells that aren't named, such as most elements' outer s, or in no orbital, as between the atoms. Most metals' empty p shells aren't projected on, so their neighbours' counts and shares take in part of that weight.", "The remaining notes are on the crystal's structure and ground state.", "In an intermetallic compound, boride, carbide or silicide of a transition metal, the gap in r²SCAN can be too wide as well as too narrow."], "structure": {"cell": {"a": 5.645}, "sites": [["Fe", "8c", 0.25, 0.25, 0.25], ["Ti", "4a", 0, 0, 0], ["Si", "4b", 0.5, 0.5, 0.5]], "relaxed_in": "r²SCAN", "starting_structure": "a calculated one from the Materials Cloud three-dimensional crystals database, as copied in the data set Massive Atomic Diversity"}, "values": {"filled_shells": {"Fe 3d": {"electrons_per_atom": 7.1, "centre_eV": -1.82, "lower_mark_eV": -3.9, "upper_mark_eV": -0.7}, "Ti 3d": {"electrons_per_atom": 3.0, "centre_eV": -2.6, "lower_mark_eV": -5.6, "upper_mark_eV": -1.3}, "Si 3p": {"electrons_per_atom": 3.1, "centre_eV": -4.41, "lower_mark_eV": -6.1, "upper_mark_eV": -2.0}}, "shares_within_0.3_eV_of_the_valence_band_top_percent": {"Fe 3d": 75, "Ti 3d": 15, "Si 3p": 2, "the rest": 8}, "shares_within_0.3_eV_of_the_conduction_band_bottom_percent": {"Fe 3d": 88, "Ti 3d": 7, "Si 3p": 4, "the rest": 1}, "shares_of_the_highest_filled_state_percent": {"Fe 3d": 64, "Ti 3d": 25, "the rest": 12}, "shares_of_the_lowest_empty_state_percent": {"Fe 3d": 100}}, "ground_state": {"method": "r²SCAN", "program": "our DFT code", "energy_above_hull_meV_per_atom": 0, "magnetic_order": "none"}, "run_times": {"this_property": ["Our DFT code, r²SCAN single point with density of states (4 atoms, 9×9×9 k-mesh, 17×17×17 k-mesh for the density of states): 4 s on 4 vCPUs (AMD EPYC)."]}}